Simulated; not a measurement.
{"formula": "HfZnGaAl", "space_group": "Pmmm", "property": "electron–phonon coupling and superconductivity", "method": {"name": "Harmonic phonons and their coupling to the electrons by linear response in r²SCAN, without spin–orbit coupling, and then the isotropic Eliashberg equations, with an assumed μ* of 0.13, the conventional value (arXiv:cond-mat/9604124), which we take at the phonons' root mean square energy", "program": "dft", "known_error": "In our tests on 39 superconductors it gave 0.3 to 5.5 times the measured transition temperature, and typically 1.3 times, on 20 its λ was typically 1.5 times the value inferred from experiment, and a few metals that hardly superconduct, or don't, got transitions of up to 12 K."}, "notes": ["The mesh of phonons stands for a supercell 12 Å wide. The electrons' smearing of 0.4 eV, with which the phonons were calculated, can hide a weak charge-density wave. For the sums over the Fermi surface, the phonons and their coupling were interpolated onto a much denser mesh.", "A transition temperature of zero means that none was found down to 0.1 K."], "caution": "Some of these results are doubtful; see the notes after them.", "structure": {"cell": {"a": 3.989, "b": 4.009, "c": 4.05}, "sites": [["Hf", "1a", 0, 0, 0], ["Zn", "1g", 0, 0.5, 0.5], ["Ga", "1f", 0.5, 0.5, 0], ["Al", "1d", 0.5, 0, 0.5]], "relaxed_in": "r²SCAN", "starting_structure": "a calculated one from the Alexandria database"}, "values": {"electron_phonon_coupling_lambda": 0.21, "lambda_by_the_element_that_moves": {"Hf": 0.06, "Zn": 0.05, "Ga": 0.05, "Al": 0.05}, "three_lowest_branches_share_of_lambda_percent": 30, "most_strongly_coupled_share_of_the_zone_that_gives_half_of_lambda_percent": 41, "superconducting_temperature_K": 0.0, "superconducting_temperature_at_other_mu_star_K": {"0.10": 0, "0.16": 0}, "superconducting_temperature_anisotropic_K": 0.0, "sommerfeld_coefficient_with_phonon_enhancement_mJ_per_K2_per_mol_of_formula_units": 2.5, "states_of_both_spins_at_fermi_level_per_eV_per_atom": 0.22, "plasma_energy_eV": 6.0, "root_mean_square_fermi_speed_1e6_m_per_s": 1.01, "coupling_weighted_logarithmic_mean_phonon_energy_meV": 19, "coupling_weighted_root_mean_square_phonon_energy_meV": 22, "lambda_times_mean_square_phonon_energy_meV2": 110, "phonon_energy_below_which_half_of_lambda_lies_meV": 19, "highest_phonon_energy_meV": 41}, "ground_state": {"method": "r²SCAN", "program": "dft", "energy_above_hull_meV_per_atom": 2, "magnetic_order": "none"}, "notes_on_the_results": {"notes": ["With an eighth of the points on the mesh for the Fermi surface, λ comes out within 1%. The full mesh's density of states is within 3% of the converged one. The phonons' own mesh wasn't refined. The phonons were calculated directly at none of the wavevectors that would double the primitive cell, so an instability there could be missed."]}, "run_times": {"this_property": ["r²SCAN single point (4 atoms, 128 k-points): 3 s on 4 vCPUs (Intel Xeon).", "r²SCAN relaxation (4 atoms, 588 k-points, 4 steps): 9 s on 4 vCPUs (Intel Xeon).", "r²SCAN relaxation (4 atoms, 3,168 k-points, 4 steps): 14 s on 16 vCPUs (Intel Xeon).", "r²SCAN DFPT electron–phonon coupling with its ground state, Boltzmann resistivity and Eliashberg equations (4 atoms, 9×9×9 k-mesh, 3×3×3 q-mesh, 20×20×20 fine k- and q-mesh): 5.4 min on 60 vCPUs (Intel Xeon).", "Together these used 5.5 vCPU-hours."]}}